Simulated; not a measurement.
{"series": "A free film of ZrO2, 6 layers of cations thick, with 4 in each, at its crystal's own lattice, doped with 1 × (2 Y for Zr and 1 O vacancy) in the cell", "what_changes": "the phase and its face", "about": "These values are gathered from the members' own records, and the series may have further members that aren't given here. A pair of members is compared in the methods that have both. The methods disagree on it if two put it in opposite orders, each by more than any stated margin, and it's otherwise too close to tell if one is within that margin. Signs are counted likewise. A percentage is null where the mean size is within the margin. Agreement between methods doesn't show that they're right.", "quantities": [{"quantity": "the segregation energy from the middle to the top layer, in eV for each atom of the first-named dopant", "methods_and_checks": ["Single points, in VASP unless another code is named, on r²SCAN+rVV10 structures that the learned potential PET-MAD searched, at 0 K with static nuclei. One-shot HSE06 is HSE06's energy and levels on r²SCAN+rVV10's orbitals, without self-consistency. Each member is in the lowest form that was found to keep its phase and its dopants' depth, and their sites in those needn't be alike. r²SCAN+rVV10's segregation energies, against 4 estimated from annealed surfaces (Y in ZrO2 and Al2O3, Ca in MgO and Mg in Al2O3): 143% off on average (our mark is 50%), and 3 are too large in size; 4 of 4 have the right sign. This missed our marks. Their trends across dopants, and the solution energies, are unchecked. A search with twice the effort, from another seed, found a lower form, by over 0.05 eV a cell, in 3 of 35 of the dopants' depths that keep their phase. The largest gain was 1.05 eV a cell, or 70% of their mean solution energy."], "members": [{"member": "antipolar orthorhombic (Pbca), (001)", "note": "Its record lists doubts. With the dopants in the second layer, the O vacancy has ended at or partly at the top face, so the values there include its own segregation. With the dopants in the middle, the bonds of a face's layer change by 0.35 Å, though the film passes our mark, so the values that count from it include that rearrangement. Both faces are grooved, as each outer plane has only half of its cations, in ridges. The layers here are equal groups of cations in order of height, so the top one is the ridge and half of the plane under it, and the second has the rest of that plane and half of the next. The middle has that one's other half, so a dopant there can lie as near a face as one in the second layer. Depths count from halfway up the ridge.", "r²SCAN+rVV10": -0.485, "r²SCAN": -0.43, "PBEsol": -0.399, "LDA": -0.447, "one-shot HSE06": -0.399}, {"member": "monoclinic (P2₁/c), (-111)", "note": "Its record lists doubts. With the dopants in the second layer, the O vacancy has ended at or partly at the top face, so the values there include its own segregation.", "r²SCAN+rVV10": -1.004, "r²SCAN": -0.979, "PBEsol": -0.949, "LDA": -0.992, "one-shot HSE06": -0.986}, {"member": "monoclinic (P2₁/c), (001)", "note": "Its record lists doubts.", "r²SCAN+rVV10": -0.553, "r²SCAN": -0.518, "PBEsol": -0.496, "LDA": -0.589, "one-shot HSE06": -0.488}, {"member": "monoclinic (P2₁/c), (111)", "r²SCAN+rVV10": -0.89, "r²SCAN": -0.849, "PBEsol": -0.787, "LDA": -0.816, "one-shot HSE06": -0.828}, {"member": "polar orthorhombic (Pca2₁), (001), with 2 × (OH⁻ added on the polarisation's positive face and H⁺ added on its negative one)", "note": "Its record lists doubts. With the dopants in the middle, the bonds of a face's layer change by 0.49 Å, though the film passes our mark, so the values that count from it include that rearrangement. Its top is the polarisation's negative face.", "r²SCAN+rVV10": -0.264, "r²SCAN": -0.203, "PBEsol": -0.194, "LDA": -0.273, "one-shot HSE06": -0.185}, {"member": "polar orthorhombic (Pca2₁), (010)", "note": "Its record lists doubts. With the dopants in the middle, the bonds of a face's layer change by 0.31 Å, though the film passes our mark, so the values that count from it include that rearrangement.", "r²SCAN+rVV10": 0.117, "r²SCAN": 0.206, "PBEsol": 0.179, "LDA": 0.039, "one-shot HSE06": 0.252}, {"member": "polar orthorhombic (Pca2₁), (100)", "note": "Its record lists doubts. With the dopants in the middle, the bonds of a face's layer change by 0.35 Å, though the film passes our mark, so the values that count from it include that rearrangement.", "r²SCAN+rVV10": -0.443, "r²SCAN": -0.379, "PBEsol": -0.378, "LDA": -0.481, "one-shot HSE06": -0.345}, {"member": "polar orthorhombic (Pca2₁), (111), with 1 × (OH⁻ added on the polarisation's positive face and H⁺ added on its negative one)", "note": "Its record lists doubts. Its top is the polarisation's negative face.", "r²SCAN+rVV10": -0.662, "r²SCAN": -0.627, "PBEsol": -0.598, "LDA": -0.602, "one-shot HSE06": -0.636}, {"member": "tetragonal (P4₂/nmc), (101)", "note": "Its record lists doubts.", "r²SCAN+rVV10": -0.543, "r²SCAN": -0.528, "PBEsol": -0.463, "LDA": -0.462, "one-shot HSE06": -0.528}], "agreement": {"margin": 0.03, "all methods": {"on_each_member's_sign": {"agree": 9, "disagree": 0}, "on_each_pair's_order": {"agree": 31, "disagree": 2, "too_close_to_tell": 3}}, "r²SCAN against r²SCAN+rVV10": {"on_each_member's_sign": {"agree": 9, "disagree": 0}, "on_each_pair's_order": {"agree": 35, "disagree": 0, "too_close_to_tell": 1}, "mean_difference": 0.0467, "mean_absolute_difference_as_percent_of_the_mean_size": 8.5, "mean_absolute_difference_in_changes_between_members_as_percent_of_their_mean_size": 7.1}, "PBEsol against r²SCAN+rVV10": {"on_each_member's_sign": {"agree": 9, "disagree": 0}, "on_each_pair's_order": {"agree": 34, "disagree": 0, "too_close_to_tell": 2}, "mean_difference": 0.0713, "mean_absolute_difference_as_percent_of_the_mean_size": 12.9, "mean_absolute_difference_in_changes_between_members_as_percent_of_their_mean_size": 4.7}, "LDA against r²SCAN+rVV10": {"on_each_member's_sign": {"agree": 9, "disagree": 0}, "on_each_pair's_order": {"agree": 31, "disagree": 1, "too_close_to_tell": 4}, "mean_difference": 0.0116, "mean_absolute_difference_as_percent_of_the_mean_size": 8.6, "mean_absolute_difference_in_changes_between_members_as_percent_of_their_mean_size": 17.6}, "one-shot HSE06 against r²SCAN+rVV10": {"on_each_member's_sign": {"agree": 9, "disagree": 0}, "on_each_pair's_order": {"agree": 35, "disagree": 0, "too_close_to_tell": 1}, "mean_difference": 0.0649, "mean_absolute_difference_as_percent_of_the_mean_size": 11.8, "mean_absolute_difference_in_changes_between_members_as_percent_of_their_mean_size": 12.5}}}, {"quantity": "the segregation energy from the middle to the second layer, in eV for each atom of the first-named dopant", "methods_and_checks": ["Single points, in VASP unless another code is named, on r²SCAN+rVV10 structures that the learned potential PET-MAD searched, at 0 K with static nuclei. One-shot HSE06 is HSE06's energy and levels on r²SCAN+rVV10's orbitals, without self-consistency. Each member is in the lowest form that was found to keep its phase and its dopants' depth, and their sites in those needn't be alike. r²SCAN+rVV10's segregation energies, against 4 estimated from annealed surfaces (Y in ZrO2 and Al2O3, Ca in MgO and Mg in Al2O3): 143% off on average (our mark is 50%), and 3 are too large in size; 4 of 4 have the right sign. This missed our marks. Their trends across dopants, and the solution energies, are unchecked. A search with twice the effort, from another seed, found a lower form, by over 0.05 eV a cell, in 3 of 35 of the dopants' depths that keep their phase. The largest gain was 1.05 eV a cell, or 70% of their mean solution energy."], "members": [{"member": "antipolar orthorhombic (Pbca), (001)", "note": "Its record lists doubts. With the dopants in the second layer, the O vacancy has ended at or partly at the top face, so the values there include its own segregation. With the dopants in the middle, the bonds of a face's layer change by 0.35 Å, though the film passes our mark, so the values that count from it include that rearrangement. Both faces are grooved, as each outer plane has only half of its cations, in ridges. The layers here are equal groups of cations in order of height, so the top one is the ridge and half of the plane under it, and the second has the rest of that plane and half of the next. The middle has that one's other half, so a dopant there can lie as near a face as one in the second layer. Depths count from halfway up the ridge.", "r²SCAN+rVV10": -0.305, "r²SCAN": -0.309, "PBEsol": -0.283, "LDA": -0.248, "one-shot HSE06": -0.337}, {"member": "monoclinic (P2₁/c), (-111)", "note": "Its record lists doubts. With the dopants in the second layer, the O vacancy has ended at or partly at the top face, so the values there include its own segregation.", "r²SCAN+rVV10": -0.547, "r²SCAN": -0.503, "PBEsol": -0.506, "LDA": -0.598, "one-shot HSE06": -0.505}, {"member": "monoclinic (P2₁/c), (001)", "note": "Its record lists doubts.", "r²SCAN+rVV10": -0.524, "r²SCAN": -0.565, "PBEsol": -0.514, "LDA": -0.443, "one-shot HSE06": -0.622}, {"member": "monoclinic (P2₁/c), (111)", "r²SCAN+rVV10": -0.559, "r²SCAN": -0.556, "PBEsol": -0.531, "LDA": -0.538, "one-shot HSE06": -0.573}, {"member": "polar orthorhombic (Pca2₁), (010)", "note": "Its record lists doubts. With the dopants in the middle, the bonds of a face's layer change by 0.31 Å, though the film passes our mark, so the values that count from it include that rearrangement.", "r²SCAN+rVV10": 0.023, "r²SCAN": 0.001, "PBEsol": 0.029, "LDA": 0.099, "one-shot HSE06": -0.032}, {"member": "polar orthorhombic (Pca2₁), (100)", "note": "Its record lists doubts. With the dopants in the middle, the bonds of a face's layer change by 0.35 Å, though the film passes our mark, so the values that count from it include that rearrangement.", "r²SCAN+rVV10": -0.466, "r²SCAN": -0.479, "PBEsol": -0.52, "LDA": -0.494, "one-shot HSE06": -0.542}, {"member": "tetragonal (P4₂/nmc), (101)", "note": "Its record lists doubts.", "r²SCAN+rVV10": -0.441, "r²SCAN": -0.44, "PBEsol": -0.404, "LDA": -0.405, "one-shot HSE06": -0.437}], "agreement": {"margin": 0.03, "all methods": {"on_each_member's_sign": {"agree": 6, "disagree": 1}, "on_each_pair's_order": {"agree": 14, "disagree": 5, "too_close_to_tell": 2}}, "r²SCAN against r²SCAN+rVV10": {"on_each_member's_sign": {"agree": 6, "disagree": 0, "too_close_to_tell": 1}, "on_each_pair's_order": {"agree": 16, "disagree": 0, "too_close_to_tell": 5}, "mean_difference": -0.00457, "mean_absolute_difference_as_percent_of_the_mean_size": 4.5, "mean_absolute_difference_in_changes_between_members_as_percent_of_their_mean_size": 13.8}, "PBEsol against r²SCAN+rVV10": {"on_each_member's_sign": {"agree": 6, "disagree": 0, "too_close_to_tell": 1}, "on_each_pair's_order": {"agree": 14, "disagree": 0, "too_close_to_tell": 7}, "mean_difference": 0.0129, "mean_absolute_difference_as_percent_of_the_mean_size": 6.9, "mean_absolute_difference_in_changes_between_members_as_percent_of_their_mean_size": 15.8}, "LDA against r²SCAN+rVV10": {"on_each_member's_sign": {"agree": 6, "disagree": 0, "too_close_to_tell": 1}, "on_each_pair's_order": {"agree": 17, "disagree": 1, "too_close_to_tell": 3}, "mean_difference": 0.0274, "mean_absolute_difference_as_percent_of_the_mean_size": 12.2, "mean_absolute_difference_in_changes_between_members_as_percent_of_their_mean_size": 27.7}, "one-shot HSE06 against r²SCAN+rVV10": {"on_each_member's_sign": {"agree": 6, "disagree": 0, "too_close_to_tell": 1}, "on_each_pair's_order": {"agree": 16, "disagree": 2, "too_close_to_tell": 3}, "mean_difference": -0.0327, "mean_absolute_difference_as_percent_of_the_mean_size": 11.2, "mean_absolute_difference_in_changes_between_members_as_percent_of_their_mean_size": 26.8}}}, {"quantity": "the segregation energy from the second to the top layer, in eV for each atom of the first-named dopant", "methods_and_checks": ["Single points, in VASP unless another code is named, on r²SCAN+rVV10 structures that the learned potential PET-MAD searched, at 0 K with static nuclei. One-shot HSE06 is HSE06's energy and levels on r²SCAN+rVV10's orbitals, without self-consistency. Each member is in the lowest form that was found to keep its phase and its dopants' depth, and their sites in those needn't be alike. r²SCAN+rVV10's segregation energies, against 4 estimated from annealed surfaces (Y in ZrO2 and Al2O3, Ca in MgO and Mg in Al2O3): 143% off on average (our mark is 50%), and 3 are too large in size; 4 of 4 have the right sign. This missed our marks. Their trends across dopants, and the solution energies, are unchecked. A search with twice the effort, from another seed, found a lower form, by over 0.05 eV a cell, in 3 of 35 of the dopants' depths that keep their phase. The largest gain was 1.05 eV a cell, or 70% of their mean solution energy."], "members": [{"member": "antipolar orthorhombic (Pbca), (001)", "note": "Its record lists doubts. With the dopants in the second layer, the O vacancy has ended at or partly at the top face, so the values there include its own segregation. With the dopants in the middle, the bonds of a face's layer change by 0.35 Å, though the film passes our mark, so the values that count from it include that rearrangement. Both faces are grooved, as each outer plane has only half of its cations, in ridges. The layers here are equal groups of cations in order of height, so the top one is the ridge and half of the plane under it, and the second has the rest of that plane and half of the next. The middle has that one's other half, so a dopant there can lie as near a face as one in the second layer. Depths count from halfway up the ridge.", "r²SCAN+rVV10": -0.18, "r²SCAN": -0.121, "PBEsol": -0.115, "LDA": -0.199, "one-shot HSE06": -0.062}, {"member": "monoclinic (P2₁/c), (-111)", "note": "Its record lists doubts. With the dopants in the second layer, the O vacancy has ended at or partly at the top face, so the values there include its own segregation.", "r²SCAN+rVV10": -0.457, "r²SCAN": -0.476, "PBEsol": -0.443, "LDA": -0.394, "one-shot HSE06": -0.481}, {"member": "monoclinic (P2₁/c), (001)", "note": "Its record lists doubts.", "r²SCAN+rVV10": -0.029, "r²SCAN": 0.047, "PBEsol": 0.019, "LDA": -0.146, "one-shot HSE06": 0.135}, {"member": "monoclinic (P2₁/c), (111)", "r²SCAN+rVV10": -0.331, "r²SCAN": -0.293, "PBEsol": -0.256, "LDA": -0.278, "one-shot HSE06": -0.256}, {"member": "polar orthorhombic (Pca2₁), (010)", "note": "Its record lists doubts. With the dopants in the middle, the bonds of a face's layer change by 0.31 Å, though the film passes our mark, so the values that count from it include that rearrangement.", "r²SCAN+rVV10": 0.094, "r²SCAN": 0.206, "PBEsol": 0.149, "LDA": -0.059, "one-shot HSE06": 0.284}, {"member": "polar orthorhombic (Pca2₁), (100)", "note": "Its record lists doubts. With the dopants in the middle, the bonds of a face's layer change by 0.35 Å, though the film passes our mark, so the values that count from it include that rearrangement.", "r²SCAN+rVV10": 0.023, "r²SCAN": 0.1, "PBEsol": 0.142, "LDA": 0.014, "one-shot HSE06": 0.197}, {"member": "tetragonal (P4₂/nmc), (101)", "note": "Its record lists doubts.", "r²SCAN+rVV10": -0.102, "r²SCAN": -0.088, "PBEsol": -0.06, "LDA": -0.057, "one-shot HSE06": -0.091}], "agreement": {"margin": 0.03, "all methods": {"on_each_member's_sign": {"agree": 4, "disagree": 2, "too_close_to_tell": 1}, "on_each_pair's_order": {"agree": 17, "disagree": 2, "too_close_to_tell": 2}}, "r²SCAN against r²SCAN+rVV10": {"on_each_member's_sign": {"agree": 5, "disagree": 0, "too_close_to_tell": 2}, "on_each_pair's_order": {"agree": 21, "disagree": 0}, "mean_difference": 0.051, "mean_absolute_difference_as_percent_of_the_mean_size": 32.5, "mean_absolute_difference_in_changes_between_members_as_percent_of_their_mean_size": 22.2}, "PBEsol against r²SCAN+rVV10": {"on_each_member's_sign": {"agree": 5, "disagree": 0, "too_close_to_tell": 2}, "on_each_pair's_order": {"agree": 20, "disagree": 0, "too_close_to_tell": 1}, "mean_difference": 0.0597, "mean_absolute_difference_as_percent_of_the_mean_size": 34.4, "mean_absolute_difference_in_changes_between_members_as_percent_of_their_mean_size": 15.8}, "LDA against r²SCAN+rVV10": {"on_each_member's_sign": {"agree": 4, "disagree": 1, "too_close_to_tell": 2}, "on_each_pair's_order": {"agree": 18, "disagree": 2, "too_close_to_tell": 1}, "mean_difference": -0.0196, "mean_absolute_difference_as_percent_of_the_mean_size": 37.7, "mean_absolute_difference_in_changes_between_members_as_percent_of_their_mean_size": 41.9}, "one-shot HSE06 against r²SCAN+rVV10": {"on_each_member's_sign": {"agree": 5, "disagree": 0, "too_close_to_tell": 2}, "on_each_pair's_order": {"agree": 20, "disagree": 0, "too_close_to_tell": 1}, "mean_difference": 0.101, "mean_absolute_difference_as_percent_of_the_mean_size": 62.2, "mean_absolute_difference_in_changes_between_members_as_percent_of_their_mean_size": 42.1}}}, {"quantity": "the solution energy in the middle, against the dopants' and the host's own compounds, in eV for each atom of the first-named dopant", "methods_and_checks": ["Single points, in VASP unless another code is named, on r²SCAN+rVV10 structures that the learned potential PET-MAD searched, at 0 K with static nuclei. One-shot HSE06 is HSE06's energy and levels on r²SCAN+rVV10's orbitals, without self-consistency. Each member is in the lowest form that was found to keep its phase and its dopants' depth, and their sites in those needn't be alike. r²SCAN+rVV10's segregation energies, against 4 estimated from annealed surfaces (Y in ZrO2 and Al2O3, Ca in MgO and Mg in Al2O3): 143% off on average (our mark is 50%), and 3 are too large in size; 4 of 4 have the right sign. This missed our marks. Their trends across dopants, and the solution energies, are unchecked. A search with twice the effort, from another seed, found a lower form, by over 0.05 eV a cell, in 3 of 35 of the dopants' depths that keep their phase. The largest gain was 1.05 eV a cell, or 70% of their mean solution energy."], "members": [{"member": "antipolar orthorhombic (Pbca), (001)", "note": "Its record lists doubts. With the dopants in the second layer, the O vacancy has ended at or partly at the top face, so the values there include its own segregation. With the dopants in the middle, the bonds of a face's layer change by 0.35 Å, though the film passes our mark, so the values that count from it include that rearrangement. Both faces are grooved, as each outer plane has only half of its cations, in ridges. The layers here are equal groups of cations in order of height, so the top one is the ridge and half of the plane under it, and the second has the rest of that plane and half of the next. The middle has that one's other half, so a dopant there can lie as near a face as one in the second layer. Depths count from halfway up the ridge.", "r²SCAN+rVV10": 0.311, "r²SCAN": 0.299, "PBEsol": 0.227, "LDA": 0.168, "one-shot HSE06": 0.234}, {"member": "monoclinic (P2₁/c), (-111)", "note": "Its record lists doubts. With the dopants in the second layer, the O vacancy has ended at or partly at the top face, so the values there include its own segregation.", "r²SCAN+rVV10": 0.698, "r²SCAN": 0.708, "PBEsol": 0.661, "LDA": 0.635, "one-shot HSE06": 0.687}, {"member": "monoclinic (P2₁/c), (001)", "note": "Its record lists doubts.", "r²SCAN+rVV10": 0.47, "r²SCAN": 0.516, "PBEsol": 0.43, "LDA": 0.342, "one-shot HSE06": 0.534}, {"member": "monoclinic (P2₁/c), (111)", "r²SCAN+rVV10": 0.678, "r²SCAN": 0.658, "PBEsol": 0.629, "LDA": 0.653, "one-shot HSE06": 0.638}, {"member": "polar orthorhombic (Pca2₁), (001), with 2 × (OH⁻ added on the polarisation's positive face and H⁺ added on its negative one)", "note": "Its record lists doubts. With the dopants in the middle, the bonds of a face's layer change by 0.49 Å, though the film passes our mark, so the values that count from it include that rearrangement. Its top is the polarisation's negative face.", "r²SCAN+rVV10": -0.048, "r²SCAN": -0.077, "PBEsol": -0.13, "LDA": -0.131, "one-shot HSE06": -0.131}, {"member": "polar orthorhombic (Pca2₁), (010)", "note": "Its record lists doubts. With the dopants in the middle, the bonds of a face's layer change by 0.31 Å, though the film passes our mark, so the values that count from it include that rearrangement.", "r²SCAN+rVV10": -0.19, "r²SCAN": -0.19, "PBEsol": -0.201, "LDA": -0.231, "one-shot HSE06": -0.182}, {"member": "polar orthorhombic (Pca2₁), (100)", "note": "Its record lists doubts. With the dopants in the middle, the bonds of a face's layer change by 0.35 Å, though the film passes our mark, so the values that count from it include that rearrangement.", "r²SCAN+rVV10": 0.654, "r²SCAN": 0.658, "PBEsol": 0.531, "LDA": 0.467, "one-shot HSE06": 0.611}, {"member": "polar orthorhombic (Pca2₁), (111), with 1 × (OH⁻ added on the polarisation's positive face and H⁺ added on its negative one)", "note": "Its record lists doubts. Its top is the polarisation's negative face.", "r²SCAN+rVV10": 0.237, "r²SCAN": 0.232, "PBEsol": 0.19, "LDA": 0.129, "one-shot HSE06": 0.215}, {"member": "tetragonal (P4₂/nmc), (101)", "note": "Its record lists doubts.", "r²SCAN+rVV10": -0.106, "r²SCAN": -0.124, "PBEsol": -0.169, "LDA": -0.178, "one-shot HSE06": -0.179}], "agreement": {"margin": 0.03, "all methods": {"on_each_member's_sign": {"agree": 9, "disagree": 0}, "on_each_pair's_order": {"agree": 32, "disagree": 0, "too_close_to_tell": 4}}, "r²SCAN against r²SCAN+rVV10": {"on_each_member's_sign": {"agree": 9, "disagree": 0}, "on_each_pair's_order": {"agree": 34, "disagree": 0, "too_close_to_tell": 2}, "mean_difference": -0.00267, "mean_absolute_difference_as_percent_of_the_mean_size": 4.2, "mean_absolute_difference_in_changes_between_members_as_percent_of_their_mean_size": 5.9}, "PBEsol against r²SCAN+rVV10": {"on_each_member's_sign": {"agree": 9, "disagree": 0}, "on_each_pair's_order": {"agree": 34, "disagree": 0, "too_close_to_tell": 2}, "mean_difference": -0.0596, "mean_absolute_difference_as_percent_of_the_mean_size": 15.8, "mean_absolute_difference_in_changes_between_members_as_percent_of_their_mean_size": 9.1}, "LDA against r²SCAN+rVV10": {"on_each_member's_sign": {"agree": 9, "disagree": 0}, "on_each_pair's_order": {"agree": 34, "disagree": 0, "too_close_to_tell": 2}, "mean_difference": -0.0944, "mean_absolute_difference_as_percent_of_the_mean_size": 25.1, "mean_absolute_difference_in_changes_between_members_as_percent_of_their_mean_size": 14.9}, "one-shot HSE06 against r²SCAN+rVV10": {"on_each_member's_sign": {"agree": 9, "disagree": 0}, "on_each_pair's_order": {"agree": 32, "disagree": 0, "too_close_to_tell": 4}, "mean_difference": -0.0308, "mean_absolute_difference_as_percent_of_the_mean_size": 12.4, "mean_absolute_difference_in_changes_between_members_as_percent_of_their_mean_size": 13.1}}}, {"quantity": "the solution energy in the top layer, against the dopants' and the host's own compounds, in eV for each atom of the first-named dopant", "methods_and_checks": ["Single points, in VASP unless another code is named, on r²SCAN+rVV10 structures that the learned potential PET-MAD searched, at 0 K with static nuclei. One-shot HSE06 is HSE06's energy and levels on r²SCAN+rVV10's orbitals, without self-consistency. Each member is in the lowest form that was found to keep its phase and its dopants' depth, and their sites in those needn't be alike. r²SCAN+rVV10's segregation energies, against 4 estimated from annealed surfaces (Y in ZrO2 and Al2O3, Ca in MgO and Mg in Al2O3): 143% off on average (our mark is 50%), and 3 are too large in size; 4 of 4 have the right sign. This missed our marks. Their trends across dopants, and the solution energies, are unchecked. A search with twice the effort, from another seed, found a lower form, by over 0.05 eV a cell, in 3 of 35 of the dopants' depths that keep their phase. The largest gain was 1.05 eV a cell, or 70% of their mean solution energy."], "members": [{"member": "antipolar orthorhombic (Pbca), (001)", "note": "Its record lists doubts. With the dopants in the second layer, the O vacancy has ended at or partly at the top face, so the values there include its own segregation. With the dopants in the middle, the bonds of a face's layer change by 0.35 Å, though the film passes our mark, so the values that count from it include that rearrangement. Both faces are grooved, as each outer plane has only half of its cations, in ridges. The layers here are equal groups of cations in order of height, so the top one is the ridge and half of the plane under it, and the second has the rest of that plane and half of the next. The middle has that one's other half, so a dopant there can lie as near a face as one in the second layer. Depths count from halfway up the ridge.", "r²SCAN+rVV10": -0.174, "r²SCAN": -0.131, "PBEsol": -0.171, "LDA": -0.279, "one-shot HSE06": -0.165}, {"member": "monoclinic (P2₁/c), (-111)", "note": "Its record lists doubts. With the dopants in the second layer, the O vacancy has ended at or partly at the top face, so the values there include its own segregation.", "r²SCAN+rVV10": -0.306, "r²SCAN": -0.271, "PBEsol": -0.288, "LDA": -0.357, "one-shot HSE06": -0.299}, {"member": "monoclinic (P2₁/c), (001)", "note": "Its record lists doubts.", "r²SCAN+rVV10": -0.083, "r²SCAN": -0.002, "PBEsol": -0.066, "LDA": -0.247, "one-shot HSE06": 0.046}, {"member": "monoclinic (P2₁/c), (111)", "r²SCAN+rVV10": -0.212, "r²SCAN": -0.191, "PBEsol": -0.158, "LDA": -0.164, "one-shot HSE06": -0.19}, {"member": "polar orthorhombic (Pca2₁), (001), with 2 × (OH⁻ added on the polarisation's positive face and H⁺ added on its negative one)", "note": "Its record lists doubts. With the dopants in the middle, the bonds of a face's layer change by 0.49 Å, though the film passes our mark, so the values that count from it include that rearrangement. Its top is the polarisation's negative face.", "r²SCAN+rVV10": -0.312, "r²SCAN": -0.28, "PBEsol": -0.324, "LDA": -0.404, "one-shot HSE06": -0.316}, {"member": "polar orthorhombic (Pca2₁), (010)", "note": "Its record lists doubts. With the dopants in the middle, the bonds of a face's layer change by 0.31 Å, though the film passes our mark, so the values that count from it include that rearrangement.", "r²SCAN+rVV10": -0.073, "r²SCAN": 0.016, "PBEsol": -0.022, "LDA": -0.192, "one-shot HSE06": 0.07}, {"member": "polar orthorhombic (Pca2₁), (100)", "note": "Its record lists doubts. With the dopants in the middle, the bonds of a face's layer change by 0.35 Å, though the film passes our mark, so the values that count from it include that rearrangement.", "r²SCAN+rVV10": 0.211, "r²SCAN": 0.279, "PBEsol": 0.153, "LDA": -0.014, "one-shot HSE06": 0.265}, {"member": "polar orthorhombic (Pca2₁), (111), with 1 × (OH⁻ added on the polarisation's positive face and H⁺ added on its negative one)", "note": "Its record lists doubts. Its top is the polarisation's negative face.", "r²SCAN+rVV10": -0.424, "r²SCAN": -0.395, "PBEsol": -0.407, "LDA": -0.473, "one-shot HSE06": -0.421}, {"member": "tetragonal (P4₂/nmc), (101)", "note": "Its record lists doubts.", "r²SCAN+rVV10": -0.649, "r²SCAN": -0.652, "PBEsol": -0.632, "LDA": -0.64, "one-shot HSE06": -0.707}], "agreement": {"margin": 0.03, "all methods": {"on_each_member's_sign": {"agree": 6, "disagree": 2, "too_close_to_tell": 1}, "on_each_pair's_order": {"agree": 31, "disagree": 2, "too_close_to_tell": 3}}, "r²SCAN against r²SCAN+rVV10": {"on_each_member's_sign": {"agree": 7, "disagree": 0, "too_close_to_tell": 2}, "on_each_pair's_order": {"agree": 34, "disagree": 0, "too_close_to_tell": 2}, "mean_difference": 0.0439, "mean_absolute_difference_as_percent_of_the_mean_size": 16.4, "mean_absolute_difference_in_changes_between_members_as_percent_of_their_mean_size": 12.5}, "PBEsol against r²SCAN+rVV10": {"on_each_member's_sign": {"agree": 8, "disagree": 0, "too_close_to_tell": 1}, "on_each_pair's_order": {"agree": 33, "disagree": 0, "too_close_to_tell": 3}, "mean_difference": 0.0119, "mean_absolute_difference_as_percent_of_the_mean_size": 10.1, "mean_absolute_difference_in_changes_between_members_as_percent_of_their_mean_size": 13.1}, "LDA against r²SCAN+rVV10": {"on_each_member's_sign": {"agree": 8, "disagree": 0, "too_close_to_tell": 1}, "on_each_pair's_order": {"agree": 31, "disagree": 2, "too_close_to_tell": 3}, "mean_difference": -0.0831, "mean_absolute_difference_as_percent_of_the_mean_size": 35.3, "mean_absolute_difference_in_changes_between_members_as_percent_of_their_mean_size": 35.5}, "one-shot HSE06 against r²SCAN+rVV10": {"on_each_member's_sign": {"agree": 7, "disagree": 2}, "on_each_pair's_order": {"agree": 33, "disagree": 0, "too_close_to_tell": 3}, "mean_difference": 0.0339, "mean_absolute_difference_as_percent_of_the_mean_size": 17.6, "mean_absolute_difference_in_changes_between_members_as_percent_of_their_mean_size": 26.0}}}, {"quantity": "the change in the top's vacuum level over the bottom's, with the dopants in the top layer, in eV", "methods_and_checks": [{"for": ["antipolar orthorhombic (Pbca), (001)", "monoclinic (P2₁/c), (-111)", "monoclinic (P2₁/c), (001)", "monoclinic (P2₁/c), (111)", "polar orthorhombic (Pca2₁), (010)", "polar orthorhombic (Pca2₁), (100)", "tetragonal (P4₂/nmc), (101)"], "about": "Single points, in VASP unless another code is named, on r²SCAN+rVV10 structures that the learned potential PET-MAD searched, at 0 K with static nuclei. One-shot HSE06 is HSE06's energy and levels on r²SCAN+rVV10's orbitals, without self-consistency. Each member is in the lowest form that was found to keep its phase and its dopants' depth, and their sites in those needn't be alike. It hasn't been checked against measurements. A search with twice the effort, from another seed, found a lower form, by over 0.05 eV a cell, in 3 of 35 of the dopants' depths that keep their phase. The largest gain was 1.05 eV a cell, or 70% of their mean solution energy. A doped film often has several nearly tied forms, and which is lowest can change the vacuum's step by 1 eV, or as much as its whole size."}, {"for": ["polar orthorhombic (Pca2₁), (001), with 2 × (OH⁻ added on the polarisation's positive face and H⁺ added on its negative one)", "polar orthorhombic (Pca2₁), (111), with 1 × (OH⁻ added on the polarisation's positive face and H⁺ added on its negative one)"], "about": "Single points, in VASP unless another code is named, on r²SCAN+rVV10 structures that the learned potential PET-MAD searched, at 0 K with static nuclei. One-shot HSE06 is HSE06's energy and levels on r²SCAN+rVV10's orbitals, without self-consistency. Each member is in the lowest form that was found to keep its phase and its dopants' depth, and their sites in those needn't be alike. It hasn't been checked against measurements. A search with twice the effort, from another seed, found a lower form, by over 0.05 eV a cell, in 3 of 35 of the dopants' depths that keep their phase. The largest gain was 1.05 eV a cell, or 70% of their mean solution energy. With hydrogen on the faces, the levels depend on which of several nearly tied arrangements is lowest. In 33 of our first 94 watered films with several forms, those within 0.1 eV of each other differed by over 0.5 eV in the vacuum's step, and by up to 1.9 eV, or 30% of an ionisation energy. A doped film often has several nearly tied forms, and which is lowest can change the vacuum's step by 1 eV, or as much as its whole size."}], "members": [{"member": "antipolar orthorhombic (Pbca), (001)", "note": "Its record lists doubts. With the dopants in the second layer, the O vacancy has ended at or partly at the top face, so the values there include its own segregation. With the dopants in the middle, the bonds of a face's layer change by 0.35 Å, though the film passes our mark, so the values that count from it include that rearrangement. Both faces are grooved, as each outer plane has only half of its cations, in ridges. The layers here are equal groups of cations in order of height, so the top one is the ridge and half of the plane under it, and the second has the rest of that plane and half of the next. The middle has that one's other half, so a dopant there can lie as near a face as one in the second layer. Depths count from halfway up the ridge.", "r²SCAN+rVV10": -1.6, "r²SCAN": -1.61, "PBEsol": -1.5, "LDA": -1.5}, {"member": "monoclinic (P2₁/c), (-111)", "note": "Its record lists doubts. With the dopants in the second layer, the O vacancy has ended at or partly at the top face, so the values there include its own segregation.", "r²SCAN+rVV10": -1.05, "r²SCAN": -1.05, "PBEsol": -1.01, "LDA": -1.01}, {"member": "monoclinic (P2₁/c), (001)", "note": "Its record lists doubts. "}, {"member": "monoclinic (P2₁/c), (111)", "r²SCAN+rVV10": -0.27, "r²SCAN": -0.27, "PBEsol": -0.27, "LDA": -0.27}, {"member": "polar orthorhombic (Pca2₁), (001), with 2 × (OH⁻ added on the polarisation's positive face and H⁺ added on its negative one)", "note": "Its record lists doubts. With the dopants in the middle, the bonds of a face's layer change by 0.49 Å, though the film passes our mark, so the values that count from it include that rearrangement. Its top is the polarisation's negative face.", "r²SCAN+rVV10": 0.8, "r²SCAN": 0.8, "PBEsol": 0.78, "LDA": 0.81}, {"member": "polar orthorhombic (Pca2₁), (010)", "note": "Its record lists doubts. With the dopants in the middle, the bonds of a face's layer change by 0.31 Å, though the film passes our mark, so the values that count from it include that rearrangement.", "r²SCAN+rVV10": -1.52, "r²SCAN": -1.53, "PBEsol": -1.4, "LDA": -1.4}, {"member": "polar orthorhombic (Pca2₁), (100)", "note": "Its record lists doubts. With the dopants in the middle, the bonds of a face's layer change by 0.35 Å, though the film passes our mark, so the values that count from it include that rearrangement.", "r²SCAN+rVV10": -1.1, "PBEsol": -1.06, "LDA": -1.05}, {"member": "polar orthorhombic (Pca2₁), (111), with 1 × (OH⁻ added on the polarisation's positive face and H⁺ added on its negative one)", "note": "Its record lists doubts. Its top is the polarisation's negative face.", "r²SCAN+rVV10": -0.72, "r²SCAN": -0.71, "PBEsol": -0.67, "LDA": -0.67}, {"member": "tetragonal (P4₂/nmc), (101)", "note": "Its record lists doubts.", "r²SCAN+rVV10": -0.49, "r²SCAN": -0.49, "PBEsol": -0.49, "LDA": -0.49}]}, {"quantity": "the segregation energy from the middle to the bottom layer, in eV for each atom of the first-named dopant", "methods_and_checks": ["Single points, in VASP unless another code is named, on r²SCAN+rVV10 structures that the learned potential PET-MAD searched, at 0 K with static nuclei. One-shot HSE06 is HSE06's energy and levels on r²SCAN+rVV10's orbitals, without self-consistency. Each member is in the lowest form that was found to keep its phase and its dopants' depth, and their sites in those needn't be alike. r²SCAN+rVV10's segregation energies, against 4 estimated from annealed surfaces (Y in ZrO2 and Al2O3, Ca in MgO and Mg in Al2O3): 143% off on average (our mark is 50%), and 3 are too large in size; 4 of 4 have the right sign. This missed our marks. Their trends across dopants, and the solution energies, are unchecked. A search with twice the effort, from another seed, found a lower form, by over 0.05 eV a cell, in 3 of 35 of the dopants' depths that keep their phase. The largest gain was 1.05 eV a cell, or 70% of their mean solution energy."], "members": [{"member": "polar orthorhombic (Pca2₁), (001), with 2 × (OH⁻ added on the polarisation's positive face and H⁺ added on its negative one)", "note": "Its record lists doubts. With the dopants in the middle, the bonds of a face's layer change by 0.49 Å, though the film passes our mark, so the values that count from it include that rearrangement. Its top is the polarisation's negative face.", "r²SCAN+rVV10": -0.174, "r²SCAN": -0.142, "PBEsol": -0.079, "LDA": -0.088, "one-shot HSE06": -0.1}, {"member": "polar orthorhombic (Pca2₁), (111), with 1 × (OH⁻ added on the polarisation's positive face and H⁺ added on its negative one)", "note": "Its record lists doubts. Its top is the polarisation's negative face.", "r²SCAN+rVV10": -1.032, "r²SCAN": -1.009, "PBEsol": -0.948, "LDA": -0.952, "one-shot HSE06": -1.069}], "agreement": {"margin": 0.03, "all methods": {"on_each_member's_sign": {"agree": 2, "disagree": 0}, "on_each_pair's_order": {"agree": 1, "disagree": 0}}, "r²SCAN against r²SCAN+rVV10": {"on_each_member's_sign": {"agree": 2, "disagree": 0}, "on_each_pair's_order": {"agree": 1, "disagree": 0}, "mean_difference": 0.0275, "mean_absolute_difference_as_percent_of_the_mean_size": 4.6, "mean_absolute_difference_in_changes_between_members_as_percent_of_their_mean_size": 1.0}, "PBEsol against r²SCAN+rVV10": {"on_each_member's_sign": {"agree": 2, "disagree": 0}, "on_each_pair's_order": {"agree": 1, "disagree": 0}, "mean_difference": 0.0895, "mean_absolute_difference_as_percent_of_the_mean_size": 14.8, "mean_absolute_difference_in_changes_between_members_as_percent_of_their_mean_size": 1.3}, "LDA against r²SCAN+rVV10": {"on_each_member's_sign": {"agree": 2, "disagree": 0}, "on_each_pair's_order": {"agree": 1, "disagree": 0}, "mean_difference": 0.083, "mean_absolute_difference_as_percent_of_the_mean_size": 13.8, "mean_absolute_difference_in_changes_between_members_as_percent_of_their_mean_size": 0.7}, "one-shot HSE06 against r²SCAN+rVV10": {"on_each_member's_sign": {"agree": 2, "disagree": 0}, "on_each_pair's_order": {"agree": 1, "disagree": 0}, "mean_difference": 0.0185, "mean_absolute_difference_as_percent_of_the_mean_size": 9.2, "mean_absolute_difference_in_changes_between_members_as_percent_of_their_mean_size": 12.9}}}]}